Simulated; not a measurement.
{"formula": "Rb2LiGaF6", "space_group": "R-3m", "property": "Raman spectrum", "method": {"name": "harmonic modes at Γ, from force constants, Born charges and Raman tensors by perturbation theory in r²SCAN, with Placzek's formula for a powder's areas at 532 nm and 300 K, off resonance", "program": "The DFT code, with our own scripts for the modes, their symmetries and their areas", "known_error": "In our tests on 40 insulators, half of 110 measured Raman lines were met within 1.4%, and nine in ten within 7%; the line of largest area was the one that is measured strongest in 8 of 10 crystals (whose spectra we took from memory), and no efficiency was set against a measured one."}, "notes": ["Strongest means of largest area. Widths aren't calculated, and a narrow line may stand taller.", "Only a few kinds of bond are examined in naming a mode's motion, so it may also stretch others.", "The remaining notes are on the crystal's structure and ground state.", "The gap of a halide in r²SCAN is typically 25 to 35% too narrow, by our tests."], "values": {"lines_allowed_by_symmetry": 16, "strongest_line_cm-1": 521, "strongest_line_percent_of_area": 41, "strongest_line_efficiency_1e-9_per_cm_per_sr": 13, "total_efficiency_1e-9_per_cm_per_sr": 31, "lines": [{"frequency_cm-1": 78, "symmetry": "Eg", "area_percent_of_strongest": 6, "kinetic_energy_and_motion": "Rb 70%, F 28%"}, {"frequency_cm-1": 86, "symmetry": "A1g", "area_percent_of_strongest": 2, "kinetic_energy_and_motion": "Rb 99%"}, {"frequency_cm-1": 94, "symmetry": "Eg", "area_percent_of_strongest": 13, "kinetic_energy_and_motion": "F 68%, Rb 30%; turns GaF₆ groups"}, {"frequency_cm-1": 97, "symmetry": "A1g", "area_percent_of_strongest": 3, "kinetic_energy_and_motion": "Rb 99%"}, {"frequency_cm-1": 106, "symmetry": "Eg", "area_percent_of_strongest": 1, "kinetic_energy_and_motion": "Rb 72%, F 28%"}, {"frequency_cm-1": 121, "symmetry": "Eg", "area_percent_of_strongest": "<1", "kinetic_energy_and_motion": "F 75%, Rb 25%; turns GaF₆ groups"}, {"frequency_cm-1": 247, "symmetry": "Eg", "area_percent_of_strongest": 9, "kinetic_energy_and_motion": "Li 50%, F 48%"}, {"frequency_cm-1": 265, "symmetry": "A1g", "area_percent_of_strongest": 8, "kinetic_energy_and_motion": "F 90%; bends GaF₆ groups"}, {"frequency_cm-1": 279, "symmetry": "Eg", "area_percent_of_strongest": 18, "kinetic_energy_and_motion": "F 100%; bends GaF₆ groups"}, {"frequency_cm-1": 298, "symmetry": "Eg", "area_percent_of_strongest": 12, "kinetic_energy_and_motion": "F 66%, Li 34%"}, {"frequency_cm-1": 300, "symmetry": "A1g", "area_percent_of_strongest": 5, "kinetic_energy_and_motion": "F 99%; bends GaF₆ groups"}, {"frequency_cm-1": 354, "symmetry": "Eg", "area_percent_of_strongest": 2, "kinetic_energy_and_motion": "F 95%; stretches Ga–F antisymmetrically"}, {"frequency_cm-1": 380, "symmetry": "A1g", "area_percent_of_strongest": 2, "kinetic_energy_and_motion": "Li 83%, F 16%"}, {"frequency_cm-1": 394, "symmetry": "Eg", "area_percent_of_strongest": 9, "kinetic_energy_and_motion": "F 93%; stretches Ga–F antisymmetrically"}, {"frequency_cm-1": 521, "symmetry": "A1g", "area_percent_of_strongest": 100, "kinetic_energy_and_motion": "F 98%; stretches Ga–F symmetrically"}, {"frequency_cm-1": 541, "symmetry": "A1g", "area_percent_of_strongest": 51, "kinetic_energy_and_motion": "F 96%; stretches Ga–F symmetrically"}], "optical_modes_by_where_symmetry_allows_them": {"Raman": "7A1g + 9Eg", "infrared": "8A2u + 10Eu", "neither Raman nor infrared": "2A1u + 2A2g"}, "mean_electronic_permittivity": 2.14}, "structure": {"cell": {"a": 5.839, "c": 28.397}, "sites": [["Rb", "6c", 0, 0, 0.1275], ["Rb", "6c", 0, 0, 0.2833], ["Li", "6c", 0, 0, 0.4039], ["Ga", "3a", 0, 0, 0], ["Ga", "3b", 0, 0, 0.5], ["F", "18h", 0.1481, 0.8519, 0.4593], ["F", "18h", 0.1559, 0.8441, 0.0381]], "relaxed_in": "r²SCAN", "starting_structure": "a measured one from the Crystallography Open Database"}, "ground_state": {"method": "r²SCAN", "program": "dft", "energy_above_hull_meV_per_atom": 0, "magnetic_order": "none"}, "notes_on_the_results": {"notes": ["In the vibration at 521 cm⁻¹, with the largest move of an atom taken as 0.1 Å, the first-order changes of length include +0.02 to +0.10 Å for Ga–F (1.89 to 1.91 Å long), −0.12 to +0.03 Å for Li–F (2.02 to 2.17 Å long, and changing most at 2.02) and −0.02 to 0.00 Å for Rb–F (2.86 to 3.08 Å long, and changing most at 2.86).", "For the three strongest lines, the sites with at least 15% of the kinetic energy are: F2 (93%) in the A1g line at 521 cm⁻¹; F1 (92%) in the A1g line at 541 cm⁻¹; F2 (80%) and F1 (19%) in the Eg line at 279 cm⁻¹. An element's sites are numbered in the structure's order.", "A separate calculation of its harmonic spectrum, by frozen waves, found no imaginary mode at its own wavevectors."]}, "run_times": {"this_property": ["r²SCAN DFPT Γ-point phonons, permittivity and Born charges with their ground state (20 atoms, 32 k-points, further k-points of its own for the field's response): 30 s on 16 vCPUs (AMD EPYC).", "r²SCAN DFPT Raman tensors and χ⁽²⁾ with their ground state (20 atoms, 3×3×3 k-mesh, 4×4×4 k-mesh for the density and further k-points of its own for the field's response): 48 s on 16 vCPUs (Intel Xeon).", "Together these used 21 vCPU-minutes."]}}